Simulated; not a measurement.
{"formula": "Pb2Zr3Se8", "space_group": "C2/m", "property": "orbital make-up of the electronic states", "method": {"name": "r²SCAN+rVV10, with Löwdin's projections of the states", "program": "our DFT code", "known_error": "In our tests on 61 crystals, our DFT code and VASP agreed within 0.05 eV on a centre and 1 point on a share nine times in ten, but another choice of orbitals often changes a share by 10 to 60% of itself, and typically moves a centre by 0.1 eV, or by 0.3 for an early metal's d and 0.7 for a metal's p."}, "notes": ["Our DFT code projects the states on free atoms' orbitals, made orthogonal by Löwdin's method, and our own script averages over energy, so counts and shares are approximate.", "A shell's centre is the mean energy of the middle 80% of its filled states, over all its element's atoms, and its marks are the means around their 10% and 90% points. Its count includes its share of the bonds, so a formally empty shell has one too.", "Energies are from the valence-band top, and states are counted down to −17 eV. A shell may have gaps between its marks, so its centre is a mean and needn't be a level. Weight in a distant band can pull a mark far out, and the centre too.", "The shares of the highest filled and the lowest empty state are means over any states that are degenerate with them. Those within 0.3 eV can differ, since a flatter band nearby can outweigh that state.", "The rest of the states lies in shells that aren't named, such as most elements' outer s, or in no orbital, as between the atoms. Most metals' empty p shells aren't projected on, so their neighbours' counts and shares take in part of that weight.", "These states are calculated without spin–orbit coupling, which would split Pb 6p and Se 4p."], "caution": "The crystal's structure or ground state is in some doubt; see the notes after the results.", "values": {"filled_shells": {"Pb 6s": {"electrons_per_atom": 1.9, "centre_eV": -7.23, "lower_mark_eV": -9.4, "upper_mark_eV": -1.5}, "Pb 6p": {"electrons_per_atom": 1.5, "centre_eV": null, "lower_mark_eV": null, "upper_mark_eV": -1.3}, "Zr 4d": {"electrons_per_atom": 2.6, "centre_eV": null, "lower_mark_eV": null, "upper_mark_eV": -1.1}, "Se 4p": {"electrons_per_atom": 4.6, "centre_eV": -2.27, "lower_mark_eV": -3.9, "upper_mark_eV": -0.7}}, "shares_within_0.3_eV_of_the_valence_band_top_percent": {"Se 4p": 85, "Pb 6s": 6, "Zr 4d": 6, "Pb 6p": 1, "the rest": 2}, "shares_within_0.3_eV_of_the_conduction_band_bottom_percent": {"Zr 4d": 77, "Se 4p": 10, "Pb 6p": 8, "the rest": 5}, "shares_of_the_highest_filled_state_percent": {"Se 4p": 83, "Pb 6s": 9, "Zr 4d": 5, "Pb 6p": 1, "the rest": 1}, "shares_of_the_lowest_empty_state_percent": {"Zr 4d": 83, "Pb 6p": 8, "Se 4p": 5, "the rest": 4}}, "structure": {"cell": {"a": 14.657, "b": 7.749, "c": 6.803, "beta": 107.38}, "sites": [["Pb", "4i", 0.2573, 0, 0.8347], ["Zr", "2a", 0, 0, 0], ["Zr", "4h", 0, 0.2612, 0.5], ["Se", "4i", 0.107, 0, 0.3964], ["Se", "4i", 0.3834, 0, 0.551], ["Se", "8j", 0.1083, 0.2419, 0.8989]], "relaxed_in": "r²SCAN+rVV10", "starting_structure": "a calculated one from the Alexandria database"}, "ground_state": {"method": "r²SCAN+rVV10", "program": "our DFT code", "energy_above_hull_meV_per_atom": 63, "magnetic_order": "none"}, "notes_on_the_results": {"notes": ["Part of Pb 6p lies far down, among the s bands, which pull its lower mark down to −12.5 eV, and can pull its centre too, which comes out at −4.08 eV, so neither is given as a value.", "Part of Zr 4d lies far down, among the s bands, which pull its lower mark down to −8.9 eV, and can pull its centre too, which comes out at −2.92 eV, so neither is given as a value.", "The remaining notes are on the crystal's structure and ground state.", "Spin–orbit coupling narrows the gap in r²SCAN+rVV10 little, if at all. In our tests on such compounds of Pb, Bi or Po, that gap was typically 20 to 30% narrower than HSE06's, which may itself be too wide."]}, "run_times": {"this_property": ["Our DFT code, r²SCAN+rVV10 single point with density of states (13 atoms, 5×5×5 k-mesh, 576-point k-mesh for the density of states): 29 s on 16 vCPUs (AMD EPYC)."]}}